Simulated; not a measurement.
{"formula": "Li2CuCo2O6", "space_group": "C2/m", "property": "magnetic ground state among collinear orders", "method": {"name": "r²SCAN+U (U = 2.3 eV on Co)", "program": "dft", "known_error": "On oxides and halides with a U in our tests, it told rightly whether a magnet has a net moment or is an antiferromagnet in 158 of 184, missed measured ordered moments by 0.3 μB on average, and gave an order to 10 of 11 that really have none. Its competing phases and elements may have used any of our builds. Put on one zero, their energies agreed within 0.13 meV per atom in nine of ten, but about one magnetic run in fifty ended in another state."}, "notes": ["The moments are spins alone, and a site's is that within a sphere whose radius is about 0.4 of its atom's shortest bond.", "A label such as O2 counts that element's sites, in the structure's order.", "r²SCAN binds monovalent Cu in oxides too weakly against divalent Cu and the metal, by about 0.1 eV for each Cu atom in our test against measurement. So it makes Cu₂O unstable against CuO and Cu, though the real one is stable."], "caution": "Some of these results are doubtful; see the notes after them.", "values": {"magnetic_order": "antiferromagnetic", "kind_of_order_is_decided_in_this_method": true, "net_moment_μB_per_formula_unit": 0.0, "site_moments_μB": {"Cu": [0.48, -0.48], "O2": [0.14, -0.14]}, "list_of_orders": [{"order": "the ground state's order (spins opposed in none of the Cu–Cu pairs at 4.83 Å, none at 4.90 Å and all at 4.99 Å)", "energy_meV_per_magnetic_atom": -3.8}, {"order": "spins opposed in all of the Cu–Cu pairs at 4.83 Å, half at 4.90 Å and none at 4.99 Å", "energy_meV_per_magnetic_atom": -1.6}, {"order": "spins opposed in none of the Cu–Cu pairs at 4.83 Å, all at 4.90 Å and all at 4.99 Å", "energy_meV_per_magnetic_atom": -1.0}, {"order": "spins opposed in none of the Cu–Cu pairs at 4.83 Å, all at 4.90 Å and none at 4.99 Å", "energy_meV_per_magnetic_atom": -0.4}, {"order": "parallel spins", "energy_meV_per_magnetic_atom": 0}]}, "structure": {"cell": {"a": 4.833, "b": 8.527, "c": 4.993, "beta": 107.81}, "sites": [["Li", "4g", 0, 0.1664, 0], ["Cu", "2c", 0, 0, 0.5], ["Co", "4h", 0, 0.3335, 0.5], ["O", "4i", 0.2577, 0, 0.2931], ["O", "8j", 0.2316, 0.1749, 0.7133]], "relaxed_in": "r²SCAN+U (U = 2.3 eV on Co)", "starting_structure": "a calculated one, made by putting other elements into a structure from the Materials Project or the Crystallography Open Database and relaxing it with the learned potential PET-OMat"}, "ground_state": {"method": "r²SCAN+U", "program": "dft", "energy_above_hull_meV_per_atom": 58}, "notes_on_the_results": {"notes": ["By their coarse meshes of k-points, the list's energies can be several meV off.", "One compound that might be among its lowest competing phases, Cu₅Co₁₉O₃₂ (structure by analogy, space group R3m, with 56 atoms in its primitive cell), went uncalculated, so the energy above the hull may be too low.", "Spins are parallel out to 4.90 Å, and opposed in all of the Cu–Cu pairs at 4.99 Å and in all at 5.79 Å. The spins form alternating (001) layers, 4.8 Å apart.", "This is the lowest state found from 12 collinear starts. The list's distances and energies, per Cu, are from rougher runs with fewer k-points, on the structure relaxed from parallel spins. With the full k-points, and relaxed only where that promised a gain, this state lies 3.8 meV per Cu below parallel spins. Relaxing this order promised next to no gain, so its structure is the one to which the parallel start relaxed. The list leaves out further states, from −0.1 up.", "The crystal has moments on Cu, which has no U, and in our tests on such compounds the gap in r²SCAN+U was typically a third of HSE06's."]}}